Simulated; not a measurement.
{"formula": "Zr2BBr2", "space_group": "R-3m", "property": "electric field gradients and quadrupole couplings", "method": {"name": "r²SCAN+rVV10", "program": "dft", "known_error": "In our tests on 74 crystals, 83 quadrupole couplings of various elements lay typically 10% from the measured ones, and within 25% four times in five, though small ones can be far off."}, "notes": ["The gradients are for atoms at rest. Vzz is the tensor's principal value of largest size. A coupling is the size of eQVzz/h, for the isotope's tabulated quadrupole moment Q (Stone, IAEA, INDC(NDS)-0833, 2021)."], "caution": "Some of these results are doubtful; see the notes after them.", "values": {"sites": {"Zr": {"Vzz_1e21_V_per_m2": 0.39, "asymmetry": 0.0, "isotope": "91Zr", "quadrupole_coupling_size_MHz": 1.65, "highest_NQR_line_MHz": 0.496}, "B": {"Vzz_1e21_V_per_m2": 0.06, "asymmetry": 0.0, "isotope": "11B", "quadrupole_coupling_size_MHz": 0.06, "highest_NQR_line_MHz": 0.03}, "Br": {"Vzz_1e21_V_per_m2": 4.98, "asymmetry": 0.0, "Vzz_axis": "along c", "isotope": "79Br", "quadrupole_coupling_size_MHz": 37.2, "highest_NQR_line_MHz": 18.6}}}, "structure": {"cell": {"a": 3.568, "c": 28.635}, "sites": [["Zr", "6c", 0, 0, 0.3776], ["B", "3a", 0, 0, 0], ["Br", "6c", 0, 0, 0.2231]], "relaxed_in": "r²SCAN+rVV10", "starting_structure": "a calculated one from the Alexandria database"}, "ground_state": {"method": "r²SCAN+rVV10", "program": "dft", "energy_above_hull_meV_per_atom": 0, "magnetic_order": "none"}, "notes_on_the_results": {"notes": ["By Löwdin's projections, Br's p orbital along the axis of Vzz holds 1.76 electrons, and the two across it 1.78 each on average. These counts move charge from anions to cations, so they compare only between sites with like neighbours, and to about 0.03 electron. In our tests an imbalance of under 0.2 electron followed the gradient poorly.", "At Zr and B, a coarser mesh of k-points may change the gradient by up to a quarter, or by 0.04 × 10²¹ V/m² where it is small."]}, "run_times": {"this_property": ["r²SCAN+rVV10 single point with electric field gradients (5 atoms, 5,184 k-points): 15 s on 16 vCPUs (Intel Xeon).", "r²SCAN+rVV10 single point with electric field gradients (5 atoms, 2,000 k-points): 19 s on 4 vCPUs (Intel Xeon).", "r²SCAN+rVV10 single point (5 atoms, 1,024 k-points): 26 s on 4 vCPUs (Intel Xeon).", "Together these used 7.0 vCPU-minutes."]}}